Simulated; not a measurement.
{"formula": "ZrZn2", "space_group": "P6_3/mmc", "property": "optical response and colour of a metal", "method": {"name": "r²SCAN", "program": "dft", "known_error": "In our tests on 21 metals, its reflectance near 633 nm missed the measured one by 4 percentage points in the median, but by 19 to 28 in copper, TiN and AuAl₂, and in an earlier test by 38 in VN."}, "notes": ["The spectrum is that of independent particles, without local fields or spin–orbit coupling. The free electrons' damping isn't calculated, but taken as 0.1 eV. The transitions between bands are smeared by 0.1 eV, and their lifetimes, which would smooth peaks and dips, are left out.", "A reflectance is a flat surface's at normal incidence, and the colour is that of its mirror reflection in daylight. They and ε are means over polarisations. The film is free-standing and has that mean ε, and the sunlight is AM1.5G. The sphere is far smaller than the wavelength, and a value for a range is a mean over photon energy.", "The lowest plasmon is taken as the first energy at which ε₁ rises through zero with an ε₂ under 2, or under 5 if that zero is sharp. The strongest peak of energy loss can lie far higher. Over 8 eV ε₁ often grazes zero, so the plasmon can be many eV wide, and another zero could have counted. Its energy hasn't been tested against measurement."], "structure": {"cell": {"a": 4.244, "c": 6.565}, "sites": [["Zr", "2b", 0, 0, 0.25], ["Zn", "4f", "1/3", "2/3", 0.0286]], "relaxed_in": "r²SCAN", "starting_structure": "a calculated one from the Alexandria database"}, "values": {"unscreened_plasma_energy_of_free_electrons_eV": 2.67, "least_unscreened_plasma_energy_over_polarisations_eV": 1.96, "polarisation_of_plasmon_and_onset": "across c", "lowest_plasmon_eV": 14.48, "interband_onset_eV": null, "reflectance_percent": {"450 nm": 47, "550 nm": 46, "633 nm": 49, "650 nm": 50}, "permittivity_at_633_nm": {"ε1": 0.96, "ε2": 16}, "interband_ε2": {"0.5 eV": 57, "0.75 eV": 46, "1 eV": 41, "1.25 eV": 27, "1.5 eV": 22, "2 eV": 15, "3 eV": 10, "5 eV": 13}, "colour_CIELAB": {"L*": 74, "a*": 1, "b*": 0, "C*": 1}, "sunlight_absorbed_by_an_opaque_piece_percent": 47, "daylight_through_a_10_nm_film_percent": 29, "width_of_hyperbolic_range_eV": 0.0, "absorption_of_a_small_sphere_in_water_um2_per_um3": {"400 to 700 nm": 17, "700 to 1350 nm": 6.1}, "mean_interband_ε2_from_800_to_2500_nm": 37}, "ground_state": {"method": "r²SCAN", "program": "dft", "energy_above_hull_meV_per_atom": 15, "magnetic_order": "none"}, "notes_on_the_results": {"notes": ["The free electrons' plasma energy is 2.67 eV (3.0 across c and 2.0 along c). The plasmon is given for light polarised across c, where the crystal conducts best. That polarisation's ε₁ first rises through zero at 0.29 eV, but with an ε₂ of 70 that is too damped to count as a plasmon. The lowest zero that is sharp, or has little loss, is the plasmon at 14.48 eV.", "Up to 8 eV, the mean ε₂ of the transitions between bands has local peaks of 60 at 0.5 eV, 57 at 0.8 eV, 14 at 4.8 eV and 14 at 5.9 eV. For light polarised across c, the ε₂ of the transitions between bands is already over 1 at 0.3 eV, the lowest energy that is looked at, so no onset is given. A clear window, in which it stays under 1 just above the plasmon, is looked for only where the plasmon lies under 5 eV.", "At 633 nm, by axis, ε is 3.3 + 14i across c and −3.6 + 19i along c. Depending on the polarisation, it reflects 45% across c and 57% along c, a contrast of 12 points.", "Between 0.5 and 5 eV, a small sphere of it in water absorbs with its most prominent peak at 3.40 eV, where its cross-section for each volume is 31 μm² per μm³ and ε is −0.19 + 7.3i for the polarisation that absorbs most. By 5 eV that cross-section has risen further, to 41. The sphere's plasmon needs ε₁ near −3.5 and a small ε₂.", "From 1.48 eV to 3.42 eV, ε₁ is negative for one polarisation and positive for another, and that is the widest of several such stretches. But to count as hyperbolic it has to be larger in size than ε₂ in both, and no such range is 0.05 eV wide. Within that stretch it comes nearest at 1.92 eV, where ε is 3.1 + 15i across c and −4.3 + 20i along c.", "The remaining notes are on the crystal's structure and ground state.", "The crystal lies 15 meV per atom above another structure of this formula, a measured one (COD 1540924) in space group Fd-3m."]}, "run_times": {"this_property": ["r²SCAN single point with independent-particle optics (6 atoms, 700 k-points, 78 bands, k·p interpolation between the k-points): 39 s on 4 vCPUs (AMD EPYC)."]}}